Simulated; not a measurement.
{"formula": "Mg2NbVO6", "space_group": "R3", "property": "dielectric response", "method": {"name": "r²SCAN+U (U = 1 eV on V) finite displacements for the vibrations and the Born charges, by forces and Berry phases, and HSE06 perturbation theory for the electronic permittivity, at 0 K, in its magnetic order and averaged over that order's domains", "program": "dft", "known_error": "In our tests of this method on magnetic insulators in which HSE06 gave a value, most of them with a U, the electronic permittivity was typically 5% from the measured one (12 crystals, whose mean errors reached 10%), and the static one typically 7% (15, many measured at room temperature, whose mean errors reached 21%)."}, "notes": ["Perturbation theory here doesn't take r²SCAN with spin, so the electronic permittivity is HSE06's, on the same structure.", "The indices and the reflectance, at normal incidence, hold well below the gap and above the vibrations, and the polarisability is by Clausius and Mossotti's relation. A single permittivity is a mean over directions, and the single index and the reflectance follow from the mean electronic permittivity. The principal indices are listed lowest first, and the birefringence is their spread.", "Tensors have x along a and y in the plane of a and b, and a Born tensor is that of the atom at its site's listed position, with a row for each direction of the field. An element's sites are numbered in the structure's order.", "The listed frequencies are harmonic, at Γ and transverse, with each degenerate set given once. Stability away from Γ wasn't calculated.", "The static permittivity is for a cell that keeps its shape, so it leaves out any part from a piezoelectric strain.", "The remaining notes are on the crystal's structure and ground state.", "In our tests on oxides, the gap in r²SCAN with a U missed measured ones by 0.5 eV on average, and was about as often too wide as too narrow.", "r²SCAN+U can choose the wrong magnetic order, or give one to a crystal that really has none."], "caution": "Some of these results are doubtful; see the notes after them.", "structure": {"cell": {"a": 5.138, "c": 13.877}, "sites": [["Mg", "3a", 0, 0, 0], ["Mg", "3a", 0, 0, 0.4945], ["Nb", "3a", 0, 0, 0.2069], ["V", "3a", 0, 0, 0.7071], ["O", "9b", 0.0396, 0.3485, 0.2728], ["O", "9b", 0.042, 0.6856, 0.7743]], "relaxed_in": "r²SCAN+U (U = 1 eV on V)", "starting_structure": "a calculated one from the Alexandria database"}, "values": {"static_permittivity": 25.4, "electronic_permittivity": 4.4, "ionic_permittivity": 21.0, "refractive_index": 2.1, "principal_refractive_indices": [2.084, 2.106, 2.106], "birefringence": 0.021, "reflectance_below_the_gap": 0.126, "electronic_polarisability_Å3_per_formula_unit": 13.4, "static_permittivity_tensor": [[26.9, 0, 0], [0, 26.9, 0], [0, 0, 22.3]], "electronic_permittivity_tensor": [[4.43, 0, 0], [0, 4.43, 0], [0, 0, 4.34]], "born_charges_e": [{"site": "Mg1", "mean": 2.19, "tensor": [[2.15, 0.4, 0], [-0.4, 2.15, 0], [0, 0, 2.29]]}, {"site": "Mg2", "mean": 2.05, "tensor": [[2.24, -0.21, 0], [0.21, 2.24, 0], [0, 0, 1.69]]}, {"site": "Nb", "mean": 6.81, "tensor": [[6.92, 1.08, 0], [-1.08, 6.92, 0], [0, 0, 6.57]]}, {"site": "V", "mean": 4.09, "tensor": [[4.07, -0.79, 0], [0.79, 4.07, 0], [0, 0, 4.13]]}, {"site": "O1", "mean": -2.5, "tensor": [[-1.8, 0.37, 0.3], [0.5, -3.29, -1.08], [0.48, -1.42, -2.41]]}, {"site": "O2", "mean": -2.55, "tensor": [[-3.09, 0.46, -1.27], [0.65, -2.07, 0.7], [-0.94, 0.48, -2.48]]}], "infrared_active_frequencies_cm-1": [205, 210, 255, 263, 280, 303, 317, 357, 371, 404, 412, 441, 445, 522, 524, 545, 596, 768], "permittivity_that_each_adds": [9.36, 0.48, 0.91, 3.91, 0.28, 0.55, 0.49, 0.66, 0.03, 1.18, 0.01, 1.22, 0.21, 0.21, 0.27, 0.55, 0.62, 0.02], "other_optical_frequencies_cm-1": [], "highest_polar_longitudinal_frequency_cm-1": 808}, "ground_state": {"method": "r²SCAN+U", "program": "dft", "energy_above_hull_meV_per_atom": 39, "magnetic_order": "antiferromagnetic"}, "notes_on_the_results": {"notes": ["Of the 21.0 that the ions add to the mean permittivity, 9.36 comes from the vibration at 205 cm⁻¹ (kinetic energy 42% O, 35% Nb and 19% V) and 3.91 from that at 263 cm⁻¹ (56% O and 37% V). The polar vibrations' mean frequency, weighted by what each adds and taken over inverse squares, is 247 cm⁻¹.", "The lowest optical vibration's kinetic energy is 42% O, 35% Nb and 19% V, and the highest one's 99% O.", "Where the gap without exact exchange is narrow or closed, as it is here, HSE06's electronic permittivity can be far off.", "For comparison, the crystal was relaxed again and calculated wholly in PBEsol, with a U of 2.4 eV on V. Its volume there is 0.3% smaller. Its gap on the k-mesh is then 1.33 eV. That gives a mean electronic permittivity of 5.49 and a static one of 28.2, with the lowest vibration at 193 cm⁻¹. That relaxation, and any run in PBEsol with phonons or Berry phases, count in this record's times, but not in its values."]}, "run_times": {"this_property": ["r²SCAN+U finite-difference Γ-point phonons with their ground state (20 atoms, 72 k-points, spin-polarised): 37 min on 16 vCPUs (Intel Xeon).", "r²SCAN+U single point with Berry-phase polarisation, 61 runs (20 atoms, 144 k-points, spin-polarised): 36 s to 2.0 min each on 16 vCPUs, summing to 57 min.", "HSE06 single point (20 atoms, 24 k-points, spin-polarised): 4.7 min on 16 vCPUs (Intel Xeon).", "HSE06 DFPT permittivity and Born charges with their ground state (20 atoms, 24 k-points, further k-points of its own for the field's response, spin-polarised): 6.7 min on 32 vCPUs (Intel Xeon).", "PBEsol+U single point, 4 runs (20 atoms, spin-polarised): from 11 s (24 k-points, light settings) to 33 s (54 k-points) on 4 vCPUs (Intel Xeon), summing to 88 s.", "PBEsol+U single point (20 atoms, 192 k-points, spin-polarised): 14 s on 16 vCPUs (AMD EPYC).", "PBEsol+U search for the lowest filling of the orbitals, 2 runs (20 atoms, 12 k-points, spin-polarised, light settings): 9 to 40 s each on 4 vCPUs.", "PBEsol+U relaxation (20 atoms, 54 k-points, spin-polarised, 6 steps): 30 s on 16 vCPUs (Intel Xeon).", "PBEsol+U single point with band energies, 3 runs (20 atoms, 192 k-points, spin-polarised): from 19 s (bands at 15 k-points) to 48 s (bands at 132 k-points) on 16 vCPUs, summing to 87 s.", "PBEsol+U DFPT Γ-point phonons, permittivity and Born charges with their ground state (20 atoms, 108 k-points, further k-points of its own for the field's response, spin-polarised): 3.5 min on 16 vCPUs (AMD EPYC).", "Together these used 32 vCPU-hours."]}}